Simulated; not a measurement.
{"formula": "La10Si8O3", "space_group": "P6/mmm", "property": "dilute substitutional solute", "of": {"solute": "Rh"}, "method": {"name": "r²SCAN supercell, relaxed in a fixed cell and corrected for its strain", "program": "dft", "known_error": "In pure non-magnetic metals, plain r²SCAN missed 22 measured heats of solution by 0.13 eV on average and up to 0.5, 32 changes of volume by 0.6 Å³ and up to 3.8, with transition metals' the worst, and 18 bindings with a vacancy by 0.07 eV and up to 0.2, and all three heats at saturation were 0.3 to 0.7 eV too high; no compound was checked."}, "notes": ["One atom of Rh took the place of one of Si or La or O in a supercell of 63 atoms that repeats every 11.0 Å, and the atoms were relaxed in the fixed cell. Each of six unlike sites was calculated.", "An element's sites are numbered in the order in which the structure lists them."], "structure": {"cell": {"a": 10.982, "c": 4.679}, "sites": [["La", "1a", 0, 0, 0], ["La", "3g", 0.5, 0, 0.5], ["La", "6l", 0.2097, 0.4194, 0], ["Si", "2d", "1/3", "2/3", 0.5], ["Si", "6k", 0.2172, 0, 0.5], ["O", "3f", 0.5, 0, 0]], "relaxed_in": "r²SCAN", "starting_structure": "a measured one from the Crystallography Open Database"}, "values": {"replaces": "Si", "site": ["Si", "6k", 0.2172, 0, 0.5], "heat_of_solution_from_its_element_eV": -1.24, "chemical_potential_of_the_replaced_atom_for_that_heat_from_its_element_eV": -1.13, "heat_of_solution_at_saturation_eV": 0.32, "change_of_volume_Å3_per_solute_atom": -1.3}, "ground_state": {"method": "r²SCAN", "program": "dft", "energy_above_hull_meV_per_atom": 8, "magnetic_order": "none"}, "notes_on_the_results": {"notes": ["Its heat of solution on Si2 is −1.24 eV, counted from fcc Rh (space group Fm-3m), so dissolving it gives off heat. That is for the growth of the host that favours the solute most, with a chemical potential, counted from the element at 0 K, of −1.13 eV for Si, in equilibrium with solid LaSi from the Materials Project and solid La₄Si₃ (structure by analogy). The heat would be −0.57 eV on Si1, −0.17 eV on La3, 0.28 eV on O, 0.72 eV on La2 and 2.45 eV on La1, in the growth that favours each. So those differences needn't be site preferences. The Rh prefers the site of Si2 to that of O by 1.52 eV where the host is grown poorest in Si or O, and the site of Si2 to that of La3 by 0.57 eV where it is poorest in La. At saturation the heat on Si2 is 0.32 eV, with chemical potentials, counted from the elements at 0 K, of −1.56 eV for Rh and −1.13 eV for Si, in equilibrium with solid LaSi from the Materials Project, solid La₂RhSi₃ from the Materials Project and solid La₄Si₃ (structure by analogy). That heat depends on how stable solid La₄Si₃ really is, for which only a predicted structure was used. The higher the heat at saturation, the less dissolves.", "With the Rh on Si2, relaxing moves the nearest atoms: 2 Si by 0.05 Å inwards. The Rh ends 0.11 Å off the site, and as nearest neighbours has 2 Si at 2.40 Å and 1 La at 2.76 Å. By the cell's stress and the host's bulk modulus, each atom of Rh would shrink the crystal by 1.3 Å³, or 6% of a mean atom's volume. The solute is set against the supercell relaxed without it, which lies 0.07 eV under the undistorted crystal. The Rh has next to no moment.", "On Si1 the Rh would change the volume by −4.0 Å³, and has 9 La at 2.77 to 3.49 Å. On La3 it would change the volume by −6.0 Å³, ends 1.53 Å off the site, and has 4 Si at 2.56 Å and 1 La at 2.64 Å. On O it would change the volume by +21.0 Å³, and has 6 La at 2.57 to 3.04 Å. On La2 it would change the volume by −1.2 Å³, ends 1.32 Å off the site, and has 2 Si at 2.34 to 2.48 Å and 2 La at 2.79 Å.", "No site between the atoms was calculated. Each cell was relaxed again after the Rh had been pushed 0.3 Å off its place, so that no symmetry could hold it. That lowered the cell's energy by 0.05 eV for the lone Rh on Si1, 0.32 eV for the lone Rh on O, 0.89 eV for the lone Rh on La2 and 2.35 eV for the lone Rh on La1, and the results above are for those forms. A lower form may still have been missed. Zero-point motion and the entropy of vibrations are left out."]}, "run_times": {"this_property": ["Choice of a supercell: 3 s on 16 vCPUs (AMD EPYC).", "r²SCAN single point, 29 runs: from 15 s (21 atoms, 324 k-points) to 6.5 min (63 atoms, 108 k-points) on 16 vCPUs (AMD EPYC), summing to 81 min.", "r²SCAN single point (63 atoms, 108 k-points, spin-polarised): 7.8 min on 32 vCPUs (AMD EPYC).", "r²SCAN relaxation in a fixed cell, 25 runs (63 atoms, 18 k-points): from 26 s (4 steps) to 12 min (spin-polarised, 18 steps) on 16 vCPUs, summing to 61 min.", "Together these used 42 vCPU-hours.", "Its runs, timed or not, include those on the perfect crystal, but not any shared ones behind its elements' energies and its competing phases."]}}